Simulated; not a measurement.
{"what": "The passage of one Cd atom through monolayer 1H-TaS₂ with two S vacancies, one in each face and as close as they can be.", "series": ["Metals through monolayer 1H-TaS₂ with two S vacancies, one in each face and as close as they can be (the metal changes)", "Cd through openings in monolayer 1H-TaS₂ (the opening changes)", "Cd through sheets with two chalcogen vacancies, one in each face and as close as they can be (the sheet changes)"], "method": "Plane-wave PAW DFT in our DFT code, with a smooth cutoff about 390 eV, Gaussian smearing of 0.1 eV, a dipole correction and a search for lower electronic states at each minimum and top. Structures, and every value that names no other method, are from rev-vdW-DF2 on a shifted 2×2 k-mesh, at its own lattice constant. The values of r²SCAN+rVV10, RPBE are single points at those structures, and not their own minima or saddles. RPBE has no dispersion. In our tests r²SCAN+rVV10 made cells of this sheet magnetic with no guest, which is probably false and makes that method's values noisy. Each value under energies includes the change that rev-vdW-DF2 gave on a shifted 4×4 k-mesh. The periodic cell is neutral, with one guest, and the sheet free-standing, with no substrate, metal film or field. Energies are static, with no zero-point or thermal terms, and with collinear spin and no spin–orbit coupling.", "search": "The learned potential PET-MAD-S 1.6 proposed the structures: it dropped the atom on up to ten spots of each face (or of one, where they're alike) and put it at 16 random places in the sheet, all within 2.5 Å of the defect's middle, and relaxed 7 ways through, of which 1 had its minima relaxed in DFT. The minima and tops given here were then relaxed in rev-vdW-DF2, with every atom free and the cell fixed, the tops by a climbing elastic band. The atom was also dropped into the widest channel in rev-vdW-DF2 itself. The path is the lowest over all those hops, which may be joined through copies by symmetry. Hops that looked far lower than the highest weren't climbed. No path was tried on which the atom stays behind in place of one of the sheet's, so a lower route may exist.", "lab_check": "The barriers are unchecked, as we found no measured one for a metal's passage through a known opening. Against related measurements, mostly on supported sheets or bulk crystals, r²SCAN+rVV10 missed two of our marks. Taking a top under the free atom's energy plus 0.3 eV as passable, it gave 4 of 5 reported outcomes (3 of them inferred with DFT's help), but not the only one that was blocked, Au at bilayer silica. For K on graphene it gave a binding 46% (0.46 eV) stronger, and a height just over 7% lower, than those on graphite, against marks of 25% and 7%. It met our marks on 6 bond lengths in graphene's holes (1.2% off on average; 4 are EXAFS fits of N-doped carbon powders) and on adatoms' sites and magnetism (5 of 6 right, but not Co's site).", "known_errors": "The search can miss a lower path or minimum. A second one, with other random starts and twice the effort, moved 5 of 58 random cases' barriers by over 0.1 eV: one down by 0.4 eV (53%), and four up by 8 to 14%. Another learned potential led DFT to a barrier over 0.1 eV lower in 2 of 27 (by 4 to 5%), and to such a deeper minimum in 1 of 28 (by 7% of its binding). Cells about twice as large moved 10 barriers by 0.05 eV on average (1.5% of their mean, but 45% of the smallest), and their binding energies by up to 7%, though the cases that depend most on the k-mesh weren't among them. In 4 cases VASP, on the same structures, differed by up to 0.02 eV in the barrier (at most 8%) and up to 0.13 eV in the binding energy (29% of that one).", "definitions": "A minimum counts if the guest has pulled none of the sheet's atoms from its place and lies within 3.3 Å of the defect's axis, or else only where no other was found. A landing is the lowest such one that an atom dropped from that side relaxed into, which can lie within the sheet, or at which the proposed paths stopped at over 2.1 Å from the middle on that side, if the way from there has the same top. A barrier is the path's top over that landing, so it leaves out the energy to get away again afterwards. The binding energy is the free atom's and the empty sheet's, less that of the deepest minimum that counts, which needn't lie on the path. A height is over the sheet's middle plane, as that lies about the atom. The solid metal is hcp Cd.", "empty_sheet": {"cell": "Ta16S30", "unstrained_lattice_constant_A": 3.325, "faces_are_alike": true, "widest_straight_channel_radius_to_the_nuclei_A": 1.89, "cell_moment_muB": {"rev-vdW-DF2": 0.0, "r²SCAN+rVV10": 0.42, "RPBE": 0.0}, "work_function_of_the_upper_face_eV": 5.96, "about": "This is the lowest form that was found from starts near the plain cut. One whose atoms have hopped to other sites could be lower.", "largest_move_as_the_opening_relaxed_A": 0.08}, "free_atom_moment_muB": {"rev-vdW-DF2": 0.0, "r²SCAN+rVV10": 0.0, "RPBE": 0.0}, "energies": {"barrier_from_above_eV": {"rev-vdW-DF2": 2.34, "r²SCAN+rVV10": 2.31, "RPBE": 2.78}, "binding_energy_eV": {"rev-vdW-DF2": 1.38, "r²SCAN+rVV10": 1.75, "RPBE": 0.79}, "top_over_the_free_atom_eV": {"rev-vdW-DF2": 0.97, "r²SCAN+rVV10": 0.56, "RPBE": 1.99}, "deepest_minimum_over_the_solid_metal_eV": {"rev-vdW-DF2": -0.53}, "top_over_the_solid_metal_eV": {"rev-vdW-DF2": 1.81}, "deepest_minimum_over_an_adatom_on_the_perfect_sheet_eV": {"rev-vdW-DF2": -0.86, "r²SCAN+rVV10": -1.13, "RPBE": -0.78}, "top_over_an_adatom_on_the_perfect_sheet_eV": {"rev-vdW-DF2": 1.48, "r²SCAN+rVV10": 1.18, "RPBE": 2.0}}, "agreement": {"barrier_from_above": "The 3 functionals span 0.47 eV (20% of rev-vdW-DF2's value), and agree on the sign.", "binding_energy": "The 3 functionals span 0.96 eV (70% of rev-vdW-DF2's value), and agree on the sign.", "top_over_the_free_atom": "The 3 functionals span 1.43 eV (147% of rev-vdW-DF2's value), and agree on the sign."}, "rates": {"about": "log₁₀ of the passages a second of an atom at the upper landing, by Arrhenius's law with an assumed, and not calculated, attempt frequency of 10¹³ per second. It leaves out getting away on the far side, and the atom's leaving by easier ways.", "at_100_C": {"rev-vdW-DF2": -18.6, "r²SCAN+rVV10": -18.2, "RPBE": -24.5, "spread_in_decades": 6.3}, "at_400_C": {"rev-vdW-DF2": -4.5, "r²SCAN+rVV10": -4.3, "RPBE": -7.8, "spread_in_decades": 3.5}}, "landing_from_above": {"height_A": 2.32, "nearest_neighbours_A": {"Ta": [2.99, 2.99, 3.0]}, "guest_hirshfeld_moment_muB": 0.0, "guest_bader_charge_e": 0.32, "largest_move_of_a_sheet_atom_A": 0.04, "cell_moment_muB": {"rev-vdW-DF2": 0.0, "r²SCAN+rVV10": 0.18, "RPBE": 0.85}, "work_function_of_the_upper_face_eV": 5.54}, "top_of_the_path": {"height_A": 0.04, "nearest_neighbours_A": {"Ta": [2.61, 2.63, 2.63]}, "guest_hirshfeld_moment_muB": 0.0, "guest_bader_charge_e": -0.13, "largest_move_of_a_sheet_atom_A": 0.89, "cell_moment_muB": {"rev-vdW-DF2": 0.0, "r²SCAN+rVV10": 0.83, "RPBE": 0.0}, "work_function_of_the_upper_face_eV": 5.77, "energy_of_bending_the_sheet_alone_eV": 1.8}, "path": {"about": "From above to below, in rev-vdW-DF2, without the finer mesh. Energies count from the landing from above, and the images' include the smearing's entropy.", "steps": [{"minimum_eV": 0.0, "height_A": 2.32, "nearest_neighbours_A": {"Ta": [2.99, 2.99, 3.0]}}, {"hop": "climbed", "top_eV": 2.41, "images_height_A": [2.32, 2.12, 1.64, 1.04, 0.04, -0.87, -1.63, -1.97, -2.32], "images_eV": [0.0, 0.11, 0.68, 1.52, 2.43, 1.76, 0.67, 0.25, 0.0], "images_cell_moment_muB": [0, 0, 0, 0, 0, 0, 0, 0, 0]}, {"minimum_eV": 0.0, "height_A": -2.32, "nearest_neighbours_A": {"Ta": [2.99, 2.99, 3.0]}}], "crosses_this_far_from_the_axis_A": 0.1}, "structures": {"about": "Cartesian positions in Å, from rev-vdW-DF2, of the guest and of 24 of the sheet's atoms about its way.", "cell": [[13.302, 0.0, 0.0], [-6.651, 11.52, 0.0], [0.0, 0.0, 17.0]], "empty": ["Ta -1.70 0.98 0.00", "Ta -3.27 3.82 0.00", "S -1.63 2.81 1.59", "S -1.63 2.81 -1.59", "Ta 1.66 -4.81 0.00", "Ta 0.00 -1.87 0.00", "S 1.60 -2.83 1.56", "S 1.60 -2.83 -1.56", "Ta 1.62 0.94 0.00", "S 3.25 0.03 1.56", "S 3.25 0.03 -1.56", "Ta -0.02 3.83 0.00", "S 1.65 2.81 1.55", "S 1.65 2.81 -1.55", "Ta 3.28 -1.90 0.00", "Ta 4.99 0.97 0.00", "Ta 3.32 3.88 0.00", "Ta -4.94 0.92 0.00", "S -3.25 0.01 1.59", "S -3.25 0.01 -1.59", "Ta -1.70 -4.82 0.00", "Ta -3.33 -1.90 0.00", "S -1.61 -2.83 1.55", "S -1.61 -2.83 -1.55"], "landing_from_above": ["Cd -0.03 0.01 2.31", "Ta -1.67 0.96 -0.01", "Ta -3.28 3.81 0.00", "S -1.64 2.84 1.59", "S -1.64 2.81 -1.59", "Ta 1.65 -4.80 0.00", "Ta 0.00 -1.86 -0.02", "S 1.62 -2.84 1.57", "S 1.61 -2.83 -1.57", "Ta 1.62 0.93 -0.02", "S 3.27 0.02 1.57", "S 3.25 0.03 -1.57", "Ta -0.02 3.80 0.01", "S 1.64 2.83 1.57", "S 1.64 2.81 -1.56", "Ta 3.27 -1.89 0.00", "Ta 4.98 0.97 0.00", "Ta 3.32 3.85 0.00", "Ta -4.94 0.94 0.00", "S -3.28 0.00 1.59", "S -3.25 0.01 -1.59", "Ta -1.67 -4.80 0.00", "Ta -3.30 -1.89 0.01", "S -1.63 -2.84 1.57", "S -1.61 -2.83 -1.56"], "top_of_the_path": ["Cd -0.07 0.04 0.05", "Ta -2.28 1.32 0.58", "Ta -3.41 3.87 0.09", "S -1.61 3.14 1.87", "S -1.66 2.78 -1.35", "Ta 1.66 -4.86 -0.05", "Ta 0.05 -2.57 -0.27", "S 1.66 -2.82 1.49", "S 1.80 -2.96 -1.80", "Ta 2.25 1.25 -0.27", "S 3.28 -0.03 1.49", "S 3.47 -0.08 -1.80", "Ta 0.00 3.90 0.06", "S 1.70 2.86 1.53", "S 1.58 3.00 -1.71", "Ta 3.38 -1.95 -0.10", "Ta 5.04 1.00 -0.05", "Ta 3.39 3.84 -0.07", "Ta -5.05 1.01 0.09", "S -3.52 -0.17 1.87", "S -3.23 0.06 -1.35", "Ta -1.63 -4.86 -0.07", "Ta -3.37 -1.95 0.06", "S -1.63 -2.90 1.53", "S -1.81 -2.87 -1.71"]}, "run_times": ["relaxation with rev-vdW-DF2 in our DFT code (3 atoms): 9 s on 8 vCPUs (AMD EPYC).", "starting structures, relaxed by the learned potential PET-MAD-S 1.6 (46 atoms): 27 s on 4 vCPUs (AMD EPYC).", "rev-vdW-DF2 relaxations in our DFT code, with searches for lower electronic states, 17 runs (46 to 47 atoms): 79 to 225 s each on 16 vCPUs (AMD EPYC).", "a search for resting places and paths, by the learned potential PET-MAD-S 1.6 (47 atoms): 245 s on 8 vCPUs (AMD EPYC).", "rev-vdW-DF2 climbing elastic band in our DFT code, with a search for lower electronic states at its top (47 atoms): 527 s on 16 vCPUs (AMD EPYC).", "single points in our DFT code, with searches for lower electronic states, by rev-vdW-DF2, r²SCAN+rVV10, RPBE, 4 runs (1 to 47 atoms): 17 to 1,679 s each on 16 vCPUs (AMD EPYC).", "single points in our DFT code, with searches for lower electronic states, by rev-vdW-DF2 (46 atoms): 85 s on 16 vCPUs (AMD EPYC).", "rev-vdW-DF2 relaxation of the solid metal in our DFT code (2 atoms): 10 s on 8 vCPUs (AMD EPYC)."]}